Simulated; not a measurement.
{"formula": "Ti6C2N", "space_group": "P4_2/mnm", "property": "thermal expansion", "method": {"name": "the quasi-harmonic approximation to first order (Grüneisen's relation), by finite displacements in r²SCAN", "program": "The DFT code for the forces and stresses, with our own scripts for the phonons and their sums", "known_error": "In our test of r²SCAN on 24 metals, mostly elements, the mean coefficient near 300 K was typically 10% from the measured one, and nine in ten were within 27%, while along an axis r²SCAN and PBEsol differed by up to 7 × 10⁻⁶/K in seven metals, and by 17 in a layered one."}, "notes": ["The phonons are frozen waves at 3 special wavevectors, in supercells of up to 36 atoms, with the crystal pulled and pushed by up to 0.8%.", "The modes and the stiffness are kept as at 0 K, so above 300 K a real crystal's coefficient usually rises further than these do.", "The full quasi-harmonic approximation, which lets the crystal soften as it swells and here, as a simplification, takes each frequency as a straight line in the strain, is no surer than the first order.", "The listed modes are at the volume of 0 K, and their Grüneisen parameters are for pressure from all sides. A single mode's is less sure than a group's, above all at a low frequency.", "In a metal the axes are much less sure than their mean.", "Left out are defects, melting and other changes of phase, and any anharmonicity beyond the modes' shift with strain.", "A mean coefficient is over the directions, and at one temperature unless a range is named. The bulk moduli are Reuss's bound. Those at 0 and 300 K are the static lattice's at those temperatures' volumes, so they have only the softening that comes from swelling. The modes are grouped by frequency, and their Grüneisen parameters are weighted by heat capacity. Those, the thermal pressures and any compliances are at the volume of 0 K with zero-point motion, and the mean coefficient is the thermal pressure over three times the modulus there."], "values": {"mean_linear_expansion_at_300_K_1e-6_per_K": 5.4, "expansion_by_axis_at_300_K_1e-6_per_K": {"a": 5.3, "b": 5.3, "c": 5.6}, "thermal_pressure_by_axis_at_300_K_MPa_per_K": {"a": 3.1, "b": 3.1, "c": 3.4}, "compliances_at_0_K_per_TPa": {"S11 + S12": 2.38, "S13": -0.61, "S33": 2.78}, "mean_linear_expansion_by_temperature_1e-6_per_K": {"100 K": 1.7, "200 K": 4.1, "300 K": 5.4, "400 K": 6.1, "500 K": 6.5, "700 K": 7.0, "1000 K": 7.3, "1300 K": 7.4}, "mean_linear_expansion_from_300_to_1000_K_1e-6_per_K": 6.7, "fully_quasi_harmonic_expansion_at_300_K_1e-6_per_K": 5.5, "electrons_part_of_expansion_1e-6_per_K": 0.1, "mean_gruneisen_parameter_at_300_K": 1.26, "mean_frequency_by_third_of_the_modes_cm-1": {"lowest": 190, "middle": 291, "highest": 589}, "gruneisen_parameter_by_third_of_the_modes": {"lowest": 0.9, "middle": 1.4, "highest": 1.7}, "part_of_mean_expansion_by_third_of_the_modes_1e-6_per_K": {"lowest": 1.5, "middle": 2.2, "highest": 1.6}, "thermal_pressure_at_300_K_MPa_per_K": 3.2, "zero_point_swelling_percent_of_volume": 0.61, "volume_at_300_K_Å3_per_atom": 12.94, "density_at_300_K_g_per_cm3": 4.64, "static_bulk_modulus_GPa": 201, "bulk_modulus_at_0_K_GPa": 196, "bulk_modulus_at_300_K_GPa": 195, "heat_capacity_at_constant_pressure_at_300_K_J_per_K_mol_atoms": 19.8, "specific_heat_at_300_K_J_per_g_K": 0.548, "electrons_part_of_heat_capacity_J_per_K_mol_atoms": 0.4, "calculated_wavevectors": [{"at": "Z", "percent_of_zone": 25.0, "modes_as_cm-1_and_gruneisen_parameter": [[88, 0.7], [88, 0.7], [91, 0.7], [91, 0.7], [120, -0.2], [120, -0.2], [157, 1.3], [157, 1.3], [195, 1.29], [195, 1.29], [199, 1.15], [199, 1.15], [226, 0.42], [226, 0.42], [230, 1.56], [230, 1.56], [237, 1.72], [237, 1.72], [246, 1.12], [246, 1.12], [252, 1.67], [252, 1.67], [260, 1.05], [260, 1.05], [264, 1.13], [264, 1.13], [267, 1.78], [267, 1.78], [267, 0.84], [267, 0.84], [330, 1.77], [330, 1.77], [363, 1.3], [363, 1.3], [405, 1.56], [405, 1.56], [511, 1.72], [511, 1.72], [533, 1.45], [533, 1.45], [545, 1.51], [545, 1.51], [554, 2.14], [554, 2.14], [595, 1.63], [595, 1.63], [613, 1.83], [613, 1.83], [627, 1.79], [627, 1.79], [640, 1.41], [640, 1.41], [670, 1.37], [670, 1.37]]}, {"at": "R", "percent_of_zone": 50.0, "modes_as_cm-1_and_gruneisen_parameter": [[145, 0.4], [145, 0.4], [147, 0.3], [147, 0.3], [178, 1.08], [178, 1.08], [179, 1.09], [179, 1.09], [195, 0.85], [195, 0.85], [207, 0.83], [207, 0.83], [220, 1.32], [220, 1.32], [228, 1.34], [228, 1.34], [246, 0.94], [246, 0.94], [251, 1.41], [251, 1.41], [259, 1.99], [259, 1.99], [264, 1.77], [264, 1.77], [270, 1.53], [270, 1.53], [275, 1.4], [275, 1.4], [291, 0.63], [291, 0.63], [324, 1.66], [324, 1.66], [329, 1.19], [329, 1.19], [332, 1.47], [332, 1.47], [507, 1.76], [507, 1.76], [532, 1.48], [532, 1.48], [544, 1.53], [544, 1.53], [563, 2.12], [563, 2.12], [602, 1.69], [602, 1.69], [621, 1.78], [621, 1.78], [632, 1.79], [632, 1.79], [656, 1.39], [656, 1.39], [656, 1.38], [656, 1.38]]}, {"at": "A", "percent_of_zone": 25.0, "modes_as_cm-1_and_gruneisen_parameter": [[166, 1.2], [166, 1.2], [171, 1.04], [171, 1.04], [179, 0.89], [179, 0.89], [213, 0.95], [213, 0.95], [214, 0.75], [214, 0.75], [217, 0.63], [217, 0.63], [220, 0.55], [220, 0.55], [220, 0.96], [220, 0.96], [222, 0.48], [222, 0.48], [238, 0.58], [238, 0.58], [241, 1.08], [241, 1.08], [248, 1.76], [248, 1.76], [266, 1.56], [266, 1.56], [268, 1.39], [268, 1.39], [271, 1.78], [271, 1.78], [349, 1.42], [349, 1.42], [363, 1.63], [363, 1.63], [371, 1.68], [371, 1.68], [517, 1.75], [517, 1.75], [545, 1.64], [545, 1.64], [545, 1.54], [545, 1.54], [554, 1.96], [554, 1.96], [603, 1.64], [603, 1.64], [613, 1.81], [613, 1.81], [622, 1.79], [622, 1.79], [652, 1.4], [652, 1.4], [656, 1.37], [656, 1.37]]}]}, "structure": {"cell": {"a": 4.986, "c": 9.289}, "sites": [["Ti", "4f", 0.297, 0.297, 0], ["Ti", "8j", 0.2985, 0.2985, 0.3361], ["C", "4e", 0, 0, 0.3322], ["N", "2a", 0, 0, 0]], "relaxed_in": "r²SCAN", "starting_structure": "a calculated one from the Alexandria database"}, "ground_state": {"method": "r²SCAN", "program": "dft", "energy_above_hull_meV_per_atom": 4, "magnetic_order": "none"}, "notes_on_the_results": {"notes": ["As a check, a set that samples the zone more coarsely (one special wavevector, in a supercell of 36 atoms) gives a mean coefficient of 5.3 × 10⁻⁶/K and a mean Grüneisen parameter of 1.23, both at 300 K. Along an axis the two sets' coefficients differ by up to 0.1 × 10⁻⁶/K. Both sets were chosen by the learned potential PET-MAD, which gives 4.6 × 10⁻⁶/K for the mean coefficient at 300 K, on a structure that the potential relaxed and DFT didn't.", "In the coarser set of wavevectors, the Grüneisen parameters of the groups of modes differ by up to 0.06, and their mean frequencies by up to 6%.", "Modes with a negative Grüneisen parameter cancel under 1% of what the rest adds to the mean coefficient. In the coarser set that share is 0%.", "In DFT the crystal has no imaginary mode at the wavevectors that were calculated for these numbers, near the volume that zero-point motion gives it. The electrons are smeared by 0.25 eV, which can hide an instability that comes from states near the Fermi level. The crystal is stable throughout the zone in the learned potential PET-MAD, on a structure that the potential relaxed and DFT didn't. But in the learned potentials PET-OMAD and PET-OMat, which relax the structure in place of DFT, the crystal has imaginary modes of 175i and 145i cm⁻¹ at rest or under a slight strain. None of the distortions that DFT tried, which a separate search in learned potentials chose and which were frozen in with nothing relaxed, lowers its energy by as much as 0.3 meV per atom. If it has a very soft mode after all, so few wavevectors miss what that adds.", "A separate calculation of its harmonic spectrum, by frozen waves, found no imaginary mode at its own wavevectors."]}, "run_times": {"this_property": ["The learned potential PET-OMAD, relaxation, and quasi-harmonic phonons in supercells (18-atom unit cell): 3.1 min on 4 vCPUs (Intel Xeon).", "The learned potential PET-MAD, relaxation, and quasi-harmonic phonons in supercells (18-atom unit cell): 3.7 min on 4 vCPUs (Intel Xeon).", "The learned potential PET-OMat, relaxation, and quasi-harmonic phonons in supercells (18-atom unit cell): 3.2 min on 4 vCPUs (Intel Xeon).", "The learned potential PET-MAD, search for soft phonons and shears in small supercells, with nothing relaxed (18-atom unit cell, 6 irreducible q-points): 39 s on 4 vCPUs (Intel Xeon).", "The learned potential PET-OMat, search for soft phonons and shears in small supercells, with nothing relaxed (18-atom unit cell, 6 irreducible q-points): 31 s on 4 vCPUs (Intel Xeon).", "r²SCAN single point, 77 runs: from 17 s (18 atoms, 384 k-points) to 2.5 min (36 atoms, 72 k-points) on 16 vCPUs, summing to 96 min.", "r²SCAN single point, 18 runs (18 atoms, 192 k-points): 33 to 38 s each on 4 vCPUs (Intel Xeon), summing to 11 min.", "Together these used 27 vCPU-hours."]}}